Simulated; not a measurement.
{"material": "amorphous SiO₂/largely crystalline HfO₂ with an oxide layer of Sr, at 10.9×10¹⁴ cations/cm²", "family": "thinner and thicker dipole layers between amorphous silica and largely crystalline hafnia", "design": {"dopant": "Sr", "codopant": null, "share": 50, "cations": 12}, "added_cations_1e14_per_cm2": {"Sr": 10.88}, "method": "Learned potentials made this structure. NEP89 quenched the two films, and PET-MAD relaxed them, and then, with every mass set to 25 u, melted the middle of the stack at 5000 K, held it at 3200 K for 4.5 ps, cooled it to 1400 K in 9 ps and then to 100 K, and relaxed it. r²SCAN at 500 eV (PAW, Γ point, dipole correction) then relaxed it for up to 12 steps, towards 0.12 eV/Å. Atoms tagged 0 stayed where the potentials put them, and those tagged 2 moved as one body. The undoped stacks' and crystalline oxides' values were calculated beforehand in the DFT code, with the same PAW files. A threshold shift is the vacuum step of a blank, which is the same stack with a layer of HfO₂, less this stack's. The blank's layer has as many cations as this one. What HSE06 adds to the blank is taken from a blank with eight. No cell was tested for whether bonds still join the silica to the hafnia.", "check_against_measurements": "At this dose the method failed its check. With La, Al and Y, mean shifts from the blank were 0.37 V off, where predicting no shift gives 0.29, though the three came out in the measured order. From the stack with no layer, which wasn't the check's zero, they were 0.20 V off. The measured values were interpolated or scaled from other doses, and the other elements and quantities are unchecked at this one. Measured with Sr alone, in other stacks: the most negative of five caps of unknown dose (Kirsch et al., Applied Physics Letters, 2008), whose shifts were 0.25 to 0.6 V in size (Sivasubramani et al., VLSI Symposium 2007).", "limits": "There is no silicon channel, gate metal or fixed charge, and the layer was put at the interface by hand. The potentials have no explicit long-range electrostatics. PET-MAD's energies favour large dipoles more than r²SCAN's do, so it probably exaggerates differences between layers. The slab's free faces can set its gap. The melt's height is fixed by an assumed volume for each oxide, which the added thickness mostly repeats.", "note": "This is one small glass. Its step scatters from glass to glass by 0.6 to 1.2 V, depending on the layer, so only the mean of many is a prediction. A state's shares are as the DFT code divides it among the atoms, and another division would give other shares.", "zero_of_the_shifts": "The blank only adds HfO₂ to HfO₂, which should shift nothing, yet its vacuum step lies 0.41 ± 0.05 V from that of the stack with no layer, for an unknown cause. So the zero of these shifts is unsure by about that much, and those from the blank were mostly more negative than the measured ones.", "threshold_shift_of_all_cells_V": {"mean": -1.608, "standard_error": 0.092, "cells": 128, "mean_from_the_stack_with_no_layer": -1.198}, "r2SCAN": {"vacuum_step_hafnia_less_silica_eV": -0.581, "slab_gap_eV": 3.494, "highest_filled_state_shares": {"Si": 0.0, "O": 0.93, "Hf": 0.02, "Sr": 0.06}, "lowest_empty_state_shares": {"Si": 0.06, "O": 0.59, "Hf": 0.04, "Sr": 0.31}, "threshold_shift_V": -1.181, "largest_force_left_eV_per_angstrom": 0.614, "dopants": {"Sr": {"effective_coordination_number": 5.2, "oxygen_bond_angstrom": 2.521, "share_of_its_oxygens_on_Si": 0.35, "share_of_its_oxygens_on_Hf": 0.62}}, "Si_O_Si_bridges": 44, "oxygens_on_one_Si": 8, "O_O_bonds": 0}, "structure_from_the_learned_potentials": {"cell_angstrom": [10.5, 10.5, 30.0], "elements": "Si O O Si O O O O O O O O O O Si O O O O Si O Si O Si O O O Si O O Si O Si Si O O O O O Si O O Si Si Si Si Si O O O O O O Si Si O O O Si Si Si Si O O O O O O Si Si O O O O Hf O O Hf Hf O O Hf O O O O O Hf Hf O O Hf Hf O O Hf O O O O O Hf O O O Hf Hf Hf O O Hf O O O Hf O O O O O O O O Hf O Hf Hf Hf Hf O O O O O O O O Hf Hf Hf Hf O O O O Sr Sr O O Sr O O Sr O Sr Sr Sr Sr Sr O O Sr O Sr Sr O O O", "tags": "100111110011010010000000101011011001100100010100000110010011110011111001221221222221111112221121211121212221121212221122112211212111221212221111111111111111111111111111", "positions_angstrom": [[5.583, 5.136, 9.696], [6.033, 1.217, 6.115], [3.886, 8.082, 8.431], [0.201, 5.27, 10.889], [2.242, 8.318, 12.313], [6.122, 6.432, 10.445], [10.001, 0.651, 9.649], [6.677, 3.976, 10.048], [4.447, 2.524, 7.842], [1.002, 2.716, 5.079], [1.164, 0.95, 11.739], [8.128, 2.634, 11.698], [8.086, 0.843, 7.801], [1.708, 7.83, 9.708], [3.244, 1.565, 8.372], [6.092, 9.52, 7.648], [0.185, 5.391, 9.298], [9.304, 9.105, 7.85], [6.905, 5.936, 5.844], [1.547, 9.244, 5.682], [5.449, 5.414, 8.094], [9.769, 4.477, 8.311], [0.288, 3.91, 7.211], [2.596, 6.413, 5.805], [6.338, 0.778, 11.65], [10.462, 9.365, 5.403], [7.916, 9.66, 10.015], [6.982, 0.121, 6.818], [3.588, 5.23, 12.897], [1.514, 4.443, 11.323], [2.14, 1.703, 5.693], [9.145, 4.851, 11.28], [3.134, 4.313, 11.692], [4.805, 9.402, 8.619], [7.857, 9.764, 5.749], [9.032, 3.35, 9.2], [0.278, 6.703, 11.636], [8.753, 5.523, 7.621], [1.642, 5.239, 5.207], [2.693, 1.423, 11.43], [5.622, 3.816, 5.943], [9.032, 7.354, 5.786], [8.516, 5.862, 6.057], [7.696, 1.256, 12.364], [4.952, 2.414, 6.291], [10.296, 0.237, 11.179], [9.152, 8.893, 6.215], [4.192, 6.049, 5.786], [2.104, 0.169, 5.141], [2.278, 7.878, 5.1], [9.487, 4.816, 5.196], [8.504, 5.463, 16.356], [10.466, 9.132, 11.214], [5.515, 5.344, 6.458], [2.284, 7.912, 8.183], [5.101, 9.439, 10.195], [2.138, 6.531, 7.36], [2.01, 1.713, 7.329], [8.784, 10.295, 8.874], [1.144, 8.047, 11.232], [6.3, 1.414, 15.197], [8.182, 3.71, 10.534], [3.814, 0.082, 8.209], [1.738, 9.137, 7.286], [7.43, 1.282, 13.939], [3.736, 0.294, 11.93], [4.088, 4.678, 10.367], [2.806, 1.841, 9.883], [5.231, 10.111, 11.672], [0.465, 4.179, 5.621], [3.65, 2.209, 5.344], [5.436, 8.906, 12.684], [7.231, 10.242, 24.855], [1.983, 3.231, 24.872], [6.952, 8.573, 20.738], [1.983, 10.236, 24.86], [4.427, 6.728, 24.921], [10.031, 8.471, 20.622], [5.856, 3.231, 23.381], [9.671, 3.235, 24.918], [7.231, 3.238, 24.848], [0.61, 10.236, 23.389], [9.672, 6.738, 24.912], [1.586, 5.187, 15.682], [4.0, 5.037, 17.121], [9.849, 1.653, 19.704], [4.61, 10.454, 18.879], [3.443, 3.976, 18.717], [6.533, 5.062, 20.629], [1.983, 6.738, 24.871], [4.427, 3.226, 24.916], [0.613, 3.238, 23.397], [10.425, 4.998, 20.482], [6.96, 5.49, 18.752], [9.996, 4.986, 23.103], [3.147, 1.006, 17.942], [2.019, 8.484, 22.909], [0.705, 10.102, 21.304], [5.808, 10.239, 21.269], [3.084, 1.995, 20.044], [7.268, 8.486, 22.904], [8.315, 6.792, 17.99], [9.994, 8.487, 23.097], [6.949, 8.366, 18.813], [2.022, 4.988, 22.916], [8.526, 8.486, 24.486], [3.275, 1.479, 24.494], [5.18, 1.383, 20.164], [9.8, 5.538, 18.714], [7.269, 4.994, 22.9], [1.19, 1.386, 20.561], [4.426, 10.228, 24.919], [8.519, 7.122, 20.635], [9.672, 10.236, 24.912], [8.522, 1.486, 24.483], [7.266, 1.487, 22.897], [1.65, 4.657, 19.361], [5.821, 6.876, 21.276], [9.995, 1.489, 23.099], [4.739, 1.479, 23.097], [1.526, 0.229, 18.807], [6.07, 3.088, 21.248], [4.745, 4.982, 23.106], [3.275, 8.478, 24.494], [7.115, 1.562, 19.451], [2.843, 6.62, 16.484], [8.523, 4.986, 24.486], [1.138, 9.176, 17.306], [5.857, 10.232, 23.386], [0.568, 3.206, 21.328], [4.362, 7.462, 15.518], [7.759, 8.08, 16.436], [2.019, 1.491, 22.909], [4.743, 8.48, 23.103], [10.268, 10.225, 16.425], [7.232, 6.737, 24.865], [8.555, 9.854, 20.731], [0.613, 6.737, 23.394], [5.862, 6.732, 23.391], [3.278, 4.979, 24.499], [8.292, 2.032, 20.914], [2.838, 10.148, 16.562], [4.568, 4.94, 20.025], [0.671, 6.773, 21.208], [2.545, 7.627, 18.171], [8.662, 9.662, 14.797], [3.154, 6.901, 20.555], [3.144, 2.756, 12.248], [9.1, 0.404, 12.294], [3.446, 3.628, 15.05], [7.264, 1.07, 16.465], [5.177, 0.282, 15.067], [0.254, 3.955, 17.228], [8.419, 7.553, 13.576], [6.727, 6.567, 14.886], [5.463, 9.126, 17.052], [8.079, 7.675, 11.24], [8.592, 10.474, 18.181], [3.326, 9.366, 14.304], [10.093, 8.408, 18.628], [8.504, 3.994, 20.662], [6.812, 3.468, 17.378], [4.83, 2.482, 18.362], [4.185, 7.211, 11.5], [10.301, 6.468, 14.589], [5.767, 2.94, 15.232], [2.393, 2.727, 17.225], [1.378, 7.941, 15.692]]}, "structure_after_r2SCAN": {"cell_angstrom": [10.5, 10.5, 30.0], "elements": "Si O O Si O O O O O O O O O O Si O O O O Si O Si O Si O O O Si O O Si O Si Si O O O O O Si O O Si Si Si Si Si O O O O O O Si Si O O O Si Si Si Si O O O O O O Si Si O O O O Hf O O Hf Hf O O Hf O O O O O Hf Hf O O Hf Hf O O Hf O O O O O Hf O O O Hf Hf Hf O O Hf O O O Hf O O O O O O O O Hf O Hf Hf Hf Hf O O O O O O O O Hf Hf Hf Hf O O O O Sr Sr O O Sr O O Sr O Sr Sr Sr Sr Sr O O Sr O Sr Sr O O O", "tags": "100111110011010010000000101011011001100100010100000110010011110011111001221221222221111112221121211121212221121212221122112211212111221212221111111111111111111111111111", "positions_angstrom": [[5.504, 5.295, 9.731], [6.033, 1.217, 6.115], [3.886, 8.082, 8.431], [0.245, 5.369, 10.861], [2.503, 8.283, 12.17], [5.938, 6.63, 10.474], [10.051, 0.613, 9.636], [6.694, 4.22, 10.118], [4.447, 2.524, 7.842], [1.002, 2.716, 5.079], [1.104, 1.119, 11.755], [8.145, 2.822, 11.763], [8.086, 0.843, 7.801], [1.578, 7.929, 9.629], [3.244, 1.565, 8.372], [6.092, 9.52, 7.648], [0.208, 5.41, 9.267], [9.304, 9.105, 7.85], [6.905, 5.936, 5.844], [1.547, 9.244, 5.682], [5.449, 5.414, 8.094], [9.769, 4.477, 8.311], [0.288, 3.91, 7.211], [2.596, 6.413, 5.805], [6.312, 1.04, 11.344], [10.462, 9.365, 5.403], [7.988, 9.642, 10.034], [6.982, 0.121, 6.818], [3.624, 5.174, 12.966], [1.517, 4.52, 11.342], [2.14, 1.703, 5.693], [9.173, 5.011, 11.254], [3.139, 4.386, 11.686], [4.805, 9.402, 8.619], [7.857, 9.764, 5.749], [9.006, 3.4, 9.239], [0.357, 6.8, 11.608], [8.753, 5.523, 7.621], [1.642, 5.239, 5.207], [2.631, 1.534, 11.372], [5.622, 3.816, 5.943], [9.032, 7.354, 5.786], [8.516, 5.862, 6.057], [7.613, 1.39, 12.236], [4.952, 2.414, 6.291], [10.29, 0.288, 11.203], [9.152, 8.893, 6.215], [4.192, 6.049, 5.786], [2.104, 0.169, 5.141], [2.278, 7.878, 5.1], [9.487, 4.816, 5.196], [8.733, 5.564, 16.322], [10.626, 9.226, 11.424], [5.515, 5.344, 6.458], [2.284, 7.912, 8.183], [5.168, 9.458, 10.182], [2.138, 6.531, 7.36], [2.01, 1.713, 7.329], [8.807, 10.301, 8.872], [1.284, 8.114, 11.212], [6.197, 1.743, 15.067], [8.179, 3.863, 10.565], [3.814, 0.082, 8.209], [1.738, 9.137, 7.286], [7.204, 1.335, 13.777], [3.693, 0.392, 11.756], [4.061, 4.715, 10.359], [2.705, 1.927, 9.822], [5.246, 10.325, 11.553], [0.465, 4.179, 5.621], [3.65, 2.209, 5.344], [5.547, 9.422, 12.821], [7.254, 10.437, 24.695], [2.006, 3.426, 24.712], [6.954, 8.78, 20.589], [2.006, 10.43, 24.7], [4.45, 6.923, 24.761], [10.043, 8.67, 20.497], [5.878, 3.426, 23.221], [9.694, 3.43, 24.758], [7.254, 3.433, 24.688], [0.633, 10.431, 23.228], [9.695, 6.933, 24.752], [1.632, 5.356, 15.49], [4.047, 5.27, 16.931], [9.854, 1.832, 19.507], [4.637, 10.642, 18.678], [3.505, 4.182, 18.524], [6.575, 5.243, 20.503], [2.006, 6.933, 24.711], [4.45, 3.421, 24.756], [0.636, 3.432, 23.237], [10.487, 5.154, 20.384], [7.01, 5.665, 18.614], [10.019, 5.181, 22.943], [3.18, 1.177, 17.742], [2.042, 8.678, 22.748], [0.732, 10.292, 21.125], [5.814, 10.44, 21.103], [3.119, 2.156, 19.853], [7.29, 8.68, 22.743], [8.403, 6.983, 17.933], [10.017, 8.682, 22.937], [6.987, 8.613, 18.658], [2.045, 5.183, 22.755], [8.548, 8.681, 24.325], [3.298, 1.673, 24.334], [5.184, 1.561, 19.99], [9.863, 5.726, 18.652], [7.292, 5.188, 22.739], [1.208, 1.552, 20.345], [4.449, 10.423, 24.759], [8.514, 7.334, 20.45], [9.695, 10.431, 24.751], [8.545, 1.681, 24.322], [7.289, 1.682, 22.737], [1.748, 4.871, 19.27], [5.845, 7.066, 21.112], [10.018, 1.684, 22.938], [4.762, 1.674, 22.937], [1.513, 0.426, 18.576], [6.103, 3.258, 21.077], [4.768, 5.177, 22.946], [3.298, 8.673, 24.334], [7.147, 1.725, 19.28], [2.884, 6.804, 16.188], [8.546, 5.181, 24.326], [1.127, 9.316, 17.101], [5.88, 10.427, 23.226], [0.593, 3.348, 21.164], [4.373, 7.636, 15.111], [7.7, 8.073, 16.306], [2.042, 1.686, 22.749], [4.766, 8.675, 22.943], [10.163, 10.231, 16.182], [7.255, 6.932, 24.705], [8.57, 10.056, 20.593], [0.636, 6.932, 23.234], [5.884, 6.927, 23.231], [3.301, 5.174, 24.339], [8.314, 2.176, 20.767], [2.833, 10.277, 16.405], [4.63, 5.117, 19.851], [0.674, 6.97, 21.062], [2.56, 7.775, 17.899], [8.4, 9.64, 14.609], [3.144, 7.013, 20.394], [3.141, 2.82, 12.203], [9.012, 0.506, 12.213], [3.623, 3.647, 14.984], [6.979, 0.931, 16.264], [4.659, 1.234, 14.901], [0.318, 4.214, 17.106], [8.208, 7.41, 13.459], [6.817, 6.233, 15.019], [5.489, 9.265, 16.89], [8.134, 7.581, 11.121], [8.591, 10.609, 18.014], [3.227, 9.745, 14.142], [10.109, 8.576, 18.49], [8.535, 4.146, 20.509], [7.055, 3.505, 17.462], [4.883, 2.688, 18.18], [4.629, 7.246, 12.409], [10.294, 6.587, 14.464], [6.199, 3.383, 15.211], [2.426, 2.933, 17.087], [1.4, 8.115, 15.451]]}, "run_times": ["melt and quench of 2 cells with the learned potential PET-MAD, 64 runs (168 atoms): 3,206 to 5,577 s each on 4 vCPUs (AMD EPYC, Intel Xeon).", "r²SCAN relaxation, 128 runs (168 atoms): 98 to 1,326 s each on 16 vCPUs (AMD EPYC, Intel Xeon).", "HSE06 single point, 4 runs (168 atoms): 426 to 1,154 s each on 16 vCPUs (AMD EPYC, Intel Xeon)."]}